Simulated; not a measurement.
{"formula": "Pb2US4", "space_group": "Pbam", "property": "magnetic ordering temperature, exchange couplings and magnons", "method": {"name": "r²SCAN+rVV10 fit to collinear orders' energies, with a classical Monte Carlo", "program": "The DFT code and UppASD 6.0.2", "known_error": "Our tests had too few crystals with such spins to give its error."}, "notes": ["These values belong to the calculated collinear order, which may well not be the real one, and another order would have others.", "The couplings are from the energies of collinear orders, with the relaxed crystal held. 13 runs were made, in cells of up to 28 atoms. The k-meshes have 24 to 60 points.", "The Curie–Weiss temperature is much rougher than an ordering temperature, and can have the wrong sign where couplings compete.", "With the same couplings, quantum spins S would have mean-field and Curie–Weiss temperatures (S + 1)/S times as large as these classical ones.", "The remaining notes are on the crystal's structure and ground state.", "A partly filled 5f shell has several states in r²SCAN, and a calculation can end in one that is up to 0.1 eV per atom above the lowest, with another gap and another ranking of the magnetic orders.", "The ground state's moments on uranium are the spins alone, without the orbital moments that spin–orbit coupling brings. The real moments on uranium, and their order, may be quite different, or they may vanish.", "r²SCAN puts the filled 5f levels of uranium too high and the empty ones too low, so the real gap may be much wider than r²SCAN's.", "The ground state's two gaps alone don't show whether spin–orbit coupling has inverted the bands.", "With spin–orbit coupling a gap in r²SCAN+rVV10 is usually too narrow, unless the bands are inverted, so it needn't be nearer the real one than the gap without.", "r²SCAN+rVV10 can choose the wrong magnetic order, or give one to a crystal that really has none."], "caution": "Some of these results are doubtful; see the notes after them.", "structure": {"cell": {"a": 7.285, "b": 12.284, "c": 4.144}, "sites": [["Pb", "4g", 0.1038, 0.3268, 0], ["U", "2b", 0, 0, 0.5], ["S", "4g", 0.2378, 0.0418, 0], ["S", "4h", 0.129, 0.7963, 0.5]], "relaxed_in": "r²SCAN+rVV10", "starting_structure": "a calculated one from the Alexandria database"}, "values": {"curie_temperature_K": null}, "ground_state": {"method": "r²SCAN+rVV10", "program": "dft", "energy_above_hull_meV_per_atom": 33, "magnetic_order": "ferromagnetic", "kind_of_order_is_decided_in_this_method": false}, "notes_on_the_results": {"notes": ["Because of the f moments of U, none of the figures below is given as a value.", "They are fitted to E = −Σ J e·e over pairs of unit vectors, so a positive J favours parallel spins. There are 5 couplings, out to 8.4 Å, which take in those of longer bonds. Of the couplings, 1 is too small to tell from none, and taken as none. The fit has no separate term for one bond within that reach, at 8.29 Å, so its coupling is either missing or taken in by others. The model lacks a coupling between spins two steps apart along a row of neighbours, at 8.3 Å, which no order in a merely doubled cell can show. The fit misses the energies by 0.03 meV per spin, where those energies span 12 meV per spin. The spins are U 2.0 μB, by the orders' net moments. Spin–orbit coupling is left out, and the functional describes the f moments of U badly, so what follows may be far from the truth.", "The chief couplings in meV, each with the first atom's number of such neighbours: U–U +5.89 (2 at 4.14 Å), +0.05 (4 at 7.14 Å), +0.07 (2 at 7.28 Å), +0.06 (8 at 8.26 Å).", "All of one atom's couplings add up to: U +12.6 meV.", "In the model this order is stable against every small turn, so no spiral, canting or other order lies lower. But the coupling that the model lacks, two steps along a row, can turn such an order into a spiral, and usually lowers the ordering temperature. So a spiral isn't ruled out for the crystal.", "In a classical Monte Carlo (UppASD) it orders at 17 K, against 49 K in mean field. The Curie–Weiss temperature is +49 K for these classical spins.", "Magnons, by UppASD's linear spin-wave theory without anisotropy: their band is 25 meV wide, and the stiffness D of ħω = Dq² is 22 meV Å², the geometric mean of three principal values that run from 8.2 to 110. That is an exchange stiffness A of 0.10 pJ/m.", "The remaining notes are on the crystal's structure and ground state.", "The magnetic order is undecided, since the lowest states are too close to rank with confidence.", "The gap depends on the order: in r²SCAN+rVV10 and on the same k-points, another state, with opposed spins and no net moment, has a gap that is 0.06 eV wider."]}, "run_times": {"this_property": ["r²SCAN+rVV10 single point, 13 runs (spin-polarised): from 14 s (14 atoms, 60 k-points) to 81 s (28 atoms, 24 k-points) on 16 vCPUs (Intel Xeon), summing to 8.1 min.", "UppASD, classical Heisenberg Monte Carlo temperature scan with the model's ground state and spin waves (2 spins and 16 couplings per cell, supercells of some thousands of spins): 21 s on 16 vCPUs (AMD EPYC).", "Together these used 2.2 vCPU-hours."]}}